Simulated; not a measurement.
{"formula": "ZrTi3N", "space_group": "Pm-3m", "property": "plasma frequency and Fermi velocity", "method": {"name": "r²SCAN", "program": "The DFT code and BoltzTraP2 26.3.1", "known_error": "In our tests on 28 metals, its plasma frequencies missed the measured ones by 13% in the median and were mostly too high, most of all in the magnets Fe and FeSn, at 1.7 and 2.6 times the measured."}, "notes": ["BoltzTraP2 interpolated the bands from 110 irreducible k-points. The sums over the Fermi surface are at 300 K, without spin–orbit coupling. The plasma frequency is Drude's, unscreened. All electrons are taken to have one mean free path λ, which isn't calculated. Correlations that make electrons heavier are left out."], "structure": {"cell": {"a": 4.239}, "sites": [["Zr", "1a", 0, 0, 0], ["Ti", "3c", 0, 0.5, 0.5], ["N", "1b", 0.5, 0.5, 0.5]], "relaxed_in": "r²SCAN", "starting_structure": "a calculated one from the Open Quantum Materials Database"}, "values": {"plasma_frequency_eV": 4.0, "rms_fermi_velocity_1e5_m_per_s": 3.29, "resistivity_times_mean_free_path_1e-16_ohm_m2": 10.8}, "ground_state": {"method": "r²SCAN", "program": "dft", "energy_above_hull_meV_per_atom": 137, "magnetic_order": "none"}, "notes_on_the_results": {"notes": ["On their own k-mesh, these sums have 0.86 states per eV and atom at the Fermi level."]}, "run_times": {"this_property": ["r²SCAN single point with band energies, 3 runs (5 atoms, 9×9×9 k-mesh): from 6 s (bands at 56 k-points) to 12 s (bands at 320 k-points) on 4 vCPUs (AMD EPYC), summing to 27 s.", "BoltzTraP2, band interpolation and Boltzmann transport, 2 runs (5 atoms, 4 bands): 4 s (56 irreducible k-points) and 4 s (110 irreducible k-points) on 4 vCPUs (Intel Xeon).", "Together these used 2.3 vCPU-minutes."]}}